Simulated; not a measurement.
{"film": "amorphous InGaZnO₄ (cooled at 270 K/ps)", "defect": "an oxygen vacancy", "series": "Oxygen vacancies in amorphous InGaZnO₄ (cooled at 270 K/ps), from site to site", "method": "Plane-wave PAW DFT in our DFT code, at the one k-point (¼, ¼, ¼) and at the film's own fixed lattice. r²SCAN found the structures, with the middle of a smooth cutoff at 330 eV in the searches and then at 540 eV. HSE06, DD-PBE0 and HISS are single points at those structures, at 510 eV. DD-PBE0 has 1/ε∞ = 0.279 of exact exchange, by the film's calculated ε∞, and HISS is a double range-separated hybrid. An even number of electrons was relaxed without spin, and then tested for a lower magnetic state in r²SCAN, but in the hybrids only at saddles with a narrow gap. \"HSE06, relaxed\" is no single point, but has each structure converged again in HSE06. At each charge DFT relaxed starting structures about the site, and for a full shell that stayed there a learned potential proposed more. The lowest form at the site was taken, which needn't be the lowest in the cell. Where hops were searched, it then settled, step by step, into any lower minimum that it reaches with its electrons kept, either over less than 0.2 eV or, if that minimum is no hop away, by a way no higher than its lowest hop. Values are for the settled form unless they say otherwise. A vacancy lies at that O site of the perfect film which is left over when all O are matched to those by the least movement, so it can move while trapped electrons stay on some of the same metals. An ionised one often settles at another site, and its main level then includes that move. Annealing, which wasn't done, would let an ionised one find lower sites and the glass close up further about it, and so raise its levels. A formation energy has the Fermi level at the conduction edge, counts O from ½O₂ and H from ½H₂ at rest, and has Kumagai and Oba's correction for a charge's images. A level (q/q′) is the Fermi level at which those charges tie. Levels are counted from the same method's conduction edge in the perfect cell, with its atoms at rest, so a negative one is in the gap and a positive one in the band. That edge is at Γ, from a 2×2×2 mesh. Electrons that spread over more than a quarter of the atoms are the band's, and give no value. Atoms' shares and charges, lengths and harmonic wavenumbers are r²SCAN's. A free energy adds the ideal gas and three modes for each atom that comes or goes, and no other change in the film's vibrations or edges. To see whether the glass itself had relaxed, each full shell's form was undone, with any missing O put back in the best of up to 25 holes. A form one hop away wasn't, and may include such a gain. It's the end of one of the lowest few hops, and others may end lower. In, Ga and Zn count as bonded to O within 2.65, 2.35 and 2.5 Å, and to H within 2.45, 2.2 and 2.25. A bond to O is broken or made if it passes that by 0.15 Å on both sides. Coordinates are in Å from the O, the vacant site, the H or the middle of two H.", "film's_making": "The film is modelled by 8 cubic, periodic and stoichiometric cells of 168 atoms, with no surface and no hydrogen of their own. A learned potential cooled each from a melt, at 270 K/ps from 1,900 to 700 K, at no pressure. r²SCAN relaxed the cells to zero pressure, though a cube keeps a shear stress of about 1 GPa, and aged them: it put a vacancy (neutral, and +2) or a proton at each O, or a hydride beside each metal atom, relaxed, undid that and relaxed again, and kept any form that was over 0.04 eV lower with no O–O or metal–metal bond. A wider search can still find lower ones. A sputtered or ALD film isn't made so, and its structure may differ.", "known_errors": "At 34 sites r²SCAN's search was repeated with twice the effort and another seed. Of their 60 forms, 49 kept their energy within 0.05 eV. Seven came out lower, by up to 0.4 eV (about 30% of r²SCAN's gap), and four higher, by up to 0.75. Forms in five compositions were relaxed again in cells eight times as large, in r²SCAN at the lower cutoff and with no new search. Some bare vacancies then gave their electrons to the band, and fell by 0.4 to 1.5 eV (30% of r²SCAN's gap or more), so the small cell can hold forms that a film wouldn't. They were all three neutral ones whose filled level lay within 0.3 eV of the conduction edge, three of 13 from there to 0.7, and seven of nine at +1 within 0.6, but none of 13 deeper forms. With electrons kept at the defect, 39 levels moved by 0.05 eV (root mean square; 4% of that gap), and 81 formation energies by 0.06, but 20 others, in which more than five atoms move over 0.5 Å, by 0.18 (15%). At the same structures, 16 r²SCAN levels differed in VASP by 0.04 eV, and 40 formation energies by 0.07 (root mean squares; 3 and 5% of the gap). From each method's conduction edge, 29 levels lay on average 0.57 eV higher in r²SCAN than in the RPA with G₀W₀'s edge, and 0.40 higher in HSE06 (19 and 14% of G₀W₀'s gap). DD-PBE0's and HISS's differed from the RPA's by 2 and 5% of it (root mean squares), though their gaps are 17% wider. Where the ionised vacancy barely stays at its site, how far it settles depends on the search. ", "lab_check": "We found no measured thermodynamic level or formation energy of this defect in an amorphous film, so those and their trends with composition are unchecked. In crystalline ZnO, each method makes the vacancy deep, with no stable +1 charge, as is observed. Its filled level's depth there was 32% (1.0 eV) less than its absorption peak's energy in HSE06, which misses our bar of 0.8 eV, and 9 to 11% less in DD-PBE0 and HISS. With no bar set, 53 neutral vacancies' filled levels in amorphous InGaZnO₄ were compared with the mean optical depths of states in two sorts of transistor, which were put down to vacancies only by comparison with DFT. On average HSE06's were 17 and 31% too shallow, DD-PBE0's 36 and 13% too deep, and HISS's within 15%. HSE06's gap of amorphous InGaZnO₄ is 21% under measured ones, and DD-PBE0's and HISS's are 8 to 9% over.", "cell": {"atoms": "In24 Ga24 Zn24 O96", "side_Å": 12.9, "film's_density_g/cm³": 5.75}, "site": "cell 7, site 137 (In2Zn2), an O that was chosen at random, apart from its cell's others", "that_O_in_the_perfect_film": {"its_metals_(and_how_many_O_each_has)": "Zn at 1.98 Å (6 O), Zn at 2.00 Å (4 O), In at 2.17 Å (5 O), In at 2.18 Å (6 O)", "Bader_charge_e": -1.29, "electron's_potential_energy_over_the_mean_at_O_eV": -0.07, "atoms_within_3.5_Å_xyz": "O 0.00 0.00 0.00; Zn -1.55 1.21 -0.13; Zn 0.21 -1.33 -1.48; In 1.96 0.80 0.47; In -0.42 -0.76 2.00; O 1.79 -0.73 2.02; O -0.51 2.83 0.70; O -2.35 0.41 1.87; O -1.50 -2.38 1.21; O 1.81 2.00 -1.46; O 1.06 -2.88 -0.60; O -1.22 2.06 -2.09; O 3.07 -0.34 -0.83; O 1.15 -0.59 -2.99; O -3.18 -0.38 -0.94; Zn 1.90 -2.51 1.18; Ga 2.47 0.48 -2.40; O 0.09 0.86 3.38; O -1.33 -2.27 -2.30"}, "cell's_gap_eV": {"r²SCAN": 1.48, "HSE06": 2.6, "DD-PBE0": 3.58, "HISS": 3.5, "HSE06, relaxed": 2.66}, "calculated_static_permittivity_in_the_correction": 12.3, "charges": [{"charge": "+2", "starting_structures": "30, of which 7 went to another place or bonding", "has_settled_at_another_O_site": {"its_metals_(and_how_many_O_each_has)": "In at 2.05 Å (5 O), In at 2.10 Å (6 O), Zn at 2.11 Å (5 O), In at 2.34 Å (6 O)", "Bader_charge_e": -1.27, "electron's_potential_energy_over_the_mean_at_O_eV": 0.06}, "from_the_chosen_site_Å": 3.06, "film's_change": {"furthest_move": "O by 1.72 Å", "move_over_0.5_Å": "5 O, 1 Zn and 1 In", "bonds_broken": "5 In–O and 3 Zn–O", "bonds_made": "4 In–O and 4 Zn–O"}, "atoms_within_3.5_Å_xyz": "O -0.61 -1.42 0.11; O 0.37 1.31 -1.04; In -1.63 0.49 -0.67; Zn -0.25 -0.89 1.96; O 1.97 -0.99 0.86; In 1.04 1.96 0.83; In 1.31 -2.03 -0.82; O 0.18 0.98 2.61; O 2.50 -0.45 -1.83; O -0.88 2.92 0.93; Zn 1.47 0.92 -2.75; Zn 3.27 0.15 -0.08; Ga -2.03 -2.58 -0.17; O -2.75 -1.31 -1.36; O -3.29 0.85 0.53; O -2.10 -0.92 2.59", "formation_energy_eV": {"r²SCAN": 2.49, "HSE06": 2.81, "DD-PBE0": 3.69, "HISS": 3.94, "HSE06, relaxed": 2.86}, "of_which_the_images'_correction_in_r²SCAN_eV": 0.45, "formation_energy_at_the_chosen_site,_before_it_settles_eV": {"r²SCAN": 3.06, "HSE06": 3.42, "DD-PBE0": 4.33, "HISS": 4.62, "HSE06, relaxed": 3.43}}, {"charge": "+1", "starting_structures": "5, of which 5 gave electrons to the conduction band", "no_form": "r²SCAN found none here, and the hybrids weren't tried."}, {"charge": "0", "starting_structures": "35, of which 9 gave electrons to the conduction band", "trapped_electrons": {"of_the_highest_filled_level": "In with 4 O has 18% (and gains 0.76 e), Zn with 4 O has 11% (and gains 0.25 e), Zn with 3 O has 10% (and gains 0.22 e)", "closest_of_those_metals": "In–Zn at 2.64 Å, against 3.12 in the perfect film"}, "film's_change": {"furthest_move": "In by 1.46 Å", "move_over_0.5_Å": "2 In and 1 O", "bonds_broken": "3 In–O and 1 Ga–O", "bonds_made": "2 In–O"}, "atoms_within_3.5_Å_xyz": "In -0.29 -0.38 1.32; Zn 0.14 -1.31 -1.47; Zn -1.61 1.18 -0.35; O 1.88 -0.66 1.94; O -0.57 2.77 0.59; O -1.41 -2.23 1.24; O 1.02 -2.85 -0.64; O 3.03 -0.38 -0.79; O -2.50 0.45 1.89; O 1.09 -0.55 -2.94; O -1.28 2.02 -2.17; O 0.01 0.81 3.17; O 1.75 2.18 -1.72; Zn 1.87 -2.45 1.12; Ga 2.35 0.55 -2.26; O -3.20 -0.36 -0.94", "trapped_electrons'_Kohn–Sham_level_eV": {"r²SCAN": -0.66, "HSE06": -1.28, "DD-PBE0": -2.14, "HISS": -1.8}, "formation_energy_eV": {"r²SCAN": 3.86, "HSE06": 3.72, "DD-PBE0": 3.81, "HISS": 4.24}}], "level_(+2/0)_from_the_conduction_edge_eV": {"r²SCAN": 0.69, "HSE06": 0.46, "DD-PBE0": 0.06, "HISS": 0.15}, "stable_charge_at_the_conduction_edge,_before_any_hop": {"r²SCAN": "+2", "HSE06": "+2", "DD-PBE0": "+2", "HISS": "+2"}, "those_methods_agree_on_it": true, "levels_with_every_charge_at_the_chosen_site_eV": {"(+2/0)": {"r²SCAN": 0.4, "HSE06": 0.15, "DD-PBE0": -0.26, "HISS": -0.19}}, "notes": ["At charge +2, the film doesn't go back once the defect is undone, but in r²SCAN stays 0.11 eV over where it began.", "At charge 0, relaxing in HSE06 led to another structure, with a move of 0.6 Å, so that has no value.", "At charge 0, the film doesn't go back once the defect is undone, but in r²SCAN stays 0.30 eV over where it began."], "note_on_the_runs": "A run of rough relaxations has up to four, with the time of all and the steps of the longest.", "run_times": ["rough r²SCAN relaxations of a search, in our DFT code, 42 runs (167 to 168 atoms): 44 to 625 s each on 8 vCPUs (AMD EPYC, Intel Xeon).", "relaxations with a learned potential, and not DFT, 2 runs (167 atoms): 5 s each on one shared H100.", "r²SCAN relaxation and single point, in our DFT code, 5 runs (167 to 168 atoms): 175 to 258 s each on 8 vCPUs (AMD EPYC).", "single points in HSE06, DD-PBE0, HISS, with the search for lower states, in our DFT code, 4 runs (167 to 168 atoms): 37 to 48 s each on one H200.", "HSE06 relaxation and single point, in our DFT code, 4 runs (167 to 168 atoms): 21 to 23 s each on one H200.", "rough r²SCAN relaxations of a search, in our DFT code, 2 runs (167 atoms): 282 to 740 s each on 4 vCPUs (AMD EPYC, Intel Xeon).", "the molecule O₂ in each method, in our DFT code (2 atoms): 69 s on one H200.", "r²SCAN force constants by finite differences, in our DFT code (168 atoms): 272 s on 8 vCPUs (AMD EPYC).", "r²SCAN relaxation and single point, in our DFT code (168 atoms): 13 s on one H200.", "single points in r²SCAN, HSE06, DD-PBE0, HISS, with the search for lower states, in our DFT code (168 atoms): 123 s on one H200.", "single points in HSE06, with the search for lower states, in our DFT code (168 atoms): 37 s on one H200."]}